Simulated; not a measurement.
{"formula": "Zr2Zn3Sn", "space_group": "Fmmm", "property": "Bader charges", "method": {"name": "r²SCAN, with Bader's analysis of the density", "program": "our DFT code", "known_error": "In our tests on over 100 crystals, our DFT code's and VASP's mean charges of an element differed by 0.01 e in the median, and by about 0.3 e at most, in perchlorates, where our DFT code's match a calculation with all the electrons."}, "notes": ["Sites are numbered by element in the order of the structure's list, and are given only where an element's atoms differ by 0.05 e or more.", "A Bader charge is not an oxidation state: in a salt it's usually smaller, and in an alloy it also counts how the atoms share the space.", "Our own script averages the atoms' charges, and gives any maximum of the density on a bond between two like atoms of a non-metal or metalloid to those atoms.", "Electrons between the atoms, as in an electride, count as an atom's unless the density has a maximum there.", "The values leave out spin–orbit coupling."], "values": {"mean_charges_e": {"Zr": 1.27, "Zn": -0.51, "Sn": -1.0}, "charges_of_unlike_sites_e": {"Zr1": 1.24, "Zr2": 1.29, "Zn1": -0.46, "Zn2": -0.53}, "mean_basin_volumes_Å3": {"Zr": 16.3, "Zn": 17.2, "Sn": 25.2}}, "structure": {"cell": {"a": 6.522, "b": 8.803, "c": 15.257}, "sites": [["Zr", "8f", 0.25, 0.25, 0.25], ["Zr", "8g", 0.2481, 0, 0], ["Zn", "8i", 0, 0, 0.1605], ["Zn", "16m", 0, 0.241, 0.0801], ["Sn", "8i", 0, 0, 0.3338]], "relaxed_in": "r²SCAN", "starting_structure": "a calculated one from the Alexandria database"}, "ground_state": {"method": "r²SCAN", "program": "our DFT code", "energy_above_hull_meV_per_atom": 27, "magnetic_order": "none"}, "run_times": {"this_property": ["Our DFT code, r²SCAN single point with Bader charges (12 atoms, 384 k-points): 48 s on 4 vCPUs (AMD EPYC)."]}}